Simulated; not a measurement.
{"formula": "CuFeO2", "space_group": "R-3m", "property": "relaxed structure and ground state", "method": {"name": "r²SCAN+D4", "program": "dft", "in_general": "The crystal is relaxed with density functional theory in a plane-wave PAW code, using r²SCAN+D4, with spin. That is r²SCAN, a meta-GGA functional, with the D4 correction for dispersion forces. DFT starts from a learned potential's guess (PET-MAD or PET-OMat) where that lies near the starting structure, and from the starting structure too where the guess goes far. A few collinear magnetic orders are tried wherever a moment survives, and the relaxation keeps the starting symmetry unless such an order lowers it. All this is at 0 K, for perfectly ordered crystals, without zero-point energy, spin–orbit coupling or a Hubbard U. D4 adds an attraction between pairs of atoms, whose strength goes by their elements, their numbers of neighbours and their estimated charges, and a term for triples. For many elements the pairs' strength can change abruptly with the number of neighbours, which put steps of up to 40 meV per atom in the energies of their measured crystals as we scaled the cells. Such steps turned up with Be, Na, Mg, K, Ca, Cr, Mn, Fe, Co, Ni, Rb, Sr, Tc, Ru, Pd, In, Sn, Cs, Ba, Eu, Re, Os, Tl and Pb, though seldom with some of them. Smaller ones, of up to about 7 meV per atom, also turned up with some of the other elements, most often Mo and W.", "caveats": ["r²SCAN binds monovalent Cu in oxides too weakly against divalent Cu and the metal, by about 0.1 eV for each Cu atom in our test against measurement. So it makes Cu₂O unstable against CuO and Cu, though the real one is stable."]}, "notes": ["r²SCAN binds monovalent Cu in oxides too weakly against divalent Cu and the metal, by about 0.1 eV for each Cu atom in our test against measurement. So it makes Cu₂O unstable against CuO and Cu, though the real one is stable.", "The dispersion term of r²SCAN+D4 can change abruptly with an atom's number of neighbours. As we scaled measured crystals' cells, this put steps of up to 39 meV per atom in the energies of some with Fe. We didn't check this crystal or its elements' references for such a step. One could make its cell and energy wrong."], "values": {"volume_Å3_per_atom": 11.22, "density_g_per_cm3": 5.6, "formation_energy_eV_per_atom": -1.248, "band_gap_eV": 0.63, "least_direct_gap_eV": 0.77, "magnetic_order": "antiferromagnetic", "net_spin_moment_μB_per_formula_unit": 0.0, "largest_atomic_spin_moment_μB": 3.86}, "structure": {"cell": {"a": 3.018, "c": 17.065}, "sites": [["Cu", "3a", 0, 0, 0], ["Fe", "3b", 0, 0, 0.5], ["O", "6c", 0, 0, 0.1065]], "relaxed_in": "r²SCAN+D4", "starting_structure": "a measured one from the Crystallography Open Database", "before_relaxation": {"space_group": "R-3m", "cell": {"a": 3.035, "c": 17.166}, "sites": [["Cu", "3a", 0, 0, 0], ["Fe", "3b", 0, 0, 0.5], ["O", "6c", 0, 0, 0.104]]}}, "measured": ["Measured at an unlisted temperature: a = 3.035 Å and c = 17.166 Å (Solid State Sciences 5, 1239, 2003; COD 1533117). The relaxed volume is 1.7% smaller. In the measured cell, the relaxed fractional coordinates put every atom within 0.05 Å of its measured place."], "notes_on_the_results": {"notes": ["Relaxed CuFeO₂: space group R-3m, 4 atoms in the primitive cell, 11.22 Å³ per atom, 5.60 g/cm³", "Neighbours: Cu has 2 O at 1.82 Å (180° apart). Fe has 6 O at 2.02 Å [FeO₆ octahedron, angles 83 to 97°]. O has 1 Cu at 1.82 Å and 3 Fe at 2.02 Å. The shortest Cu–Cu distance is 3.02 Å, Fe–Fe 3.02 Å and Cu–Fe 3.34 Å.", "Formation energy: −1.248 eV per atom, from fcc Cu (space group Fm-3m), ferromagnetic bcc Fe (space group Im-3m) and O₂ molecules.", "Magnetism: antiferromagnetic, with no net moment. Spins are opposed in 2/3 of the Fe–Fe pairs at 3.02 Å. The moments within atomic spheres, whose radii are about 0.4 of each atom's shortest bond and so grow with it, are Fe ±3.86, O ±0.09 μB.", "This is the lowest state found from 11 collinear starts. On the structure relaxed from parallel spins, rougher runs with fewer k-points give the states these energies in meV per Fe, by the share of Fe–Fe pairs that are opposed: this order (2/3 at 3.01 Å and 2/3 at 5.98 Å), −29; 2/3 at 3.01 Å and half at 5.98 Å, −28; 2/3 at 3.01 Å and 1/3 at 5.98 Å, −27; 1/3 at 3.01 Å and 5/6 at 5.98 Å, −26; parallel, 0. With each relaxed and with the full k-points, this state lies 35 meV per Fe below parallel spins. The list leaves out further states, from −25 up.", "This order strains the crystal by up to 0.5% and shifts atoms by up to 0.01 Å, which is averaged out in the structure above.", "Band gap (r²SCAN+D4): 0.63 eV, indirect. The least direct gap is 0.77 eV. That is in the zone of the magnetic cell, which is 4 times as large as the crystal's primitive cell and folds its bands."]}, "run_times": {"this_calculation": ["r²SCAN+D4 single point, 13 runs: from 4 s (4 atoms, 256 k-points, light settings) to 27 s (16 atoms, 64 k-points, spin-polarised, light settings) on 4 vCPUs, summing to 2.7 min.", "r²SCAN+D4 single point, 3 runs (spin-polarised): from 5 s (16 atoms, 64 k-points, light settings) to 16 s (16 atoms, 216 k-points) on 16 vCPUs, summing to 29 s.", "r²SCAN+D4 relaxation (4 atoms, 400 k-points, spin-polarised, 6 steps): 18 s on 4 vCPUs (Intel Xeon).", "r²SCAN+D4 relaxation, 2 runs (spin-polarised, 6 steps): 7 s (8 atoms, 200 k-points) and 9 s (16 atoms, 120 k-points) on 16 vCPUs.", "r²SCAN+D4 single point with band energies, 3 runs (16 atoms, 216 k-points, spin-polarised): from 18 s (bands at 15 k-points) to 36 s (bands at 191 k-points) on 16 vCPUs, summing to 75 s.", "Together these used 44 vCPU-minutes."]}}